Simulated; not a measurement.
{"formula": "Bi2Ge2Se5", "space_group": "P-3m1", "property": "dielectric response", "method": {"name": "r²SCAN perturbation theory for the field, and r²SCAN+rVV10 finite displacements for the vibrations, at 0 K", "program": "dft", "known_error": "In our tests of r²SCAN on salts of Pb or Bi, without spin–orbit coupling, the electronic permittivity was typically 26% too low where it was over 10 (6 crystals)."}, "notes": ["The indices and the reflectance, at normal incidence, hold well below the gap and above the vibrations, and the polarisability is by Clausius and Mossotti's relation. A single permittivity is a mean over directions, and the single index and the reflectance follow from the mean electronic permittivity. The principal indices are listed lowest first, and the birefringence is their spread.", "Tensors have x along a and y in the plane of a and b, and a Born tensor is that of the atom at its site's listed position, with a row for each direction of the field. An element's sites are numbered in the structure's order.", "The listed frequencies are harmonic, at Γ and transverse, with each degenerate set given once, and a negative one is imaginary. Stability away from Γ wasn't calculated.", "The remaining notes are on the crystal's structure and ground state.", "The ground state's two gaps alone don't show whether spin–orbit coupling has inverted the bands.", "Without spin–orbit coupling, the gap in r²SCAN+rVV10 of a compound of Pb, Bi or Po can be far wider than the real one, as it is in PbTe and Bi₂Te₃.", "With spin–orbit coupling a gap in r²SCAN+rVV10 is usually too narrow, unless the bands are inverted, so it needn't be nearer the real one than the gap without."], "caution": "Some of these results are doubtful; see the notes after them.", "values": {"static_permittivity": null, "electronic_permittivity": 21.9, "ionic_permittivity": null, "refractive_index": 4.68, "principal_refractive_indices": [3.991, 4.987, 4.987], "birefringence": 0.996, "reflectance_below_the_gap": 0.42, "electronic_polarisability_Å3_per_formula_unit": 48.6, "static_permittivity_tensor": null, "electronic_permittivity_tensor": [[24.9, 0, 0], [0, 24.9, 0], [0, 0, 15.9]], "born_charges_e": [{"site": "Bi", "mean": 5.73, "tensor": [[6.86, 0, 0], [0, 6.86, 0], [0, 0, 3.47]]}, {"site": "Ge", "mean": 5.45, "tensor": [[6.66, 0, 0], [0, 6.66, 0], [0, 0, 3.03]]}, {"site": "Se1", "mean": -5.23, "tensor": [[-6.39, 0, 0], [0, -6.39, 0], [0, 0, -2.92]]}, {"site": "Se2", "mean": -3.53, "tensor": [[-4.59, 0, 0], [0, -4.59, 0], [0, 0, -1.41]]}, {"site": "Se3", "mean": -5.03, "tensor": [[-5.73, 0, 0], [0, -5.73, 0], [0, 0, -3.63]]}], "infrared_active_frequencies_cm-1": [-67, 52, 82, 124, 137, 139, 158, 188], "permittivity_that_each_adds": null, "other_optical_frequencies_cm-1": [27, 46, 73, 102, 130, 140, 186, 189], "highest_polar_longitudinal_frequency_cm-1": 188}, "structure": {"cell": {"a": 4.061, "c": 16.313}, "sites": [["Bi", "2c", 0, 0, 0.3151], ["Ge", "2d", "1/3", "2/3", 0.0974], ["Se", "1a", 0, 0, 0], ["Se", "2d", "1/3", "2/3", 0.4128], ["Se", "2d", "1/3", "2/3", 0.8072]], "relaxed_in": "r²SCAN+rVV10", "starting_structure": "a calculated one, made by putting other elements into a structure from the Materials Project or the Crystallography Open Database and relaxing it with the learned potential PET-OMat"}, "ground_state": {"method": "r²SCAN+rVV10", "program": "dft", "energy_above_hull_meV_per_atom": 41, "magnetic_order": "none"}, "notes_on_the_results": {"notes": ["The least direct gap is only 0.60 eV in r²SCAN, whose gaps are usually too narrow, and spin–orbit coupling is left out, so the electronic permittivity and the figures that follow from it may be far off.", "The static permittivity is too unsure to count as a result. A vibration at Γ is imaginary, at 67i cm⁻¹, so in r²SCAN+rVV10 the crystal would distort, unless zero-point motion or heat holds it. The ions' response holds only at a minimum. Moving the atoms along the vibration at 67i cm⁻¹ would lower the space group to Cm or C2, or further, depending on how its components are combined. From the electrons and the real vibrations alone, the static permittivity would be 43.1 in the plane of a and b and 26.1 along c, with a mean of 37.4.", "The lowest optical vibration's kinetic energy is 59% Ge and 39% Se, and the highest one's 65% Se and 29% Bi.", "By site, the lowest vibration's kinetic energy is 59% Ge, 18% Se3 and 14% Se1.", "Spin–orbit coupling more than halves the gap in r²SCAN+rVV10, so these values, which leave it out, may be far off.", "The structure's symmetry forbids piezoelectricity."]}, "run_times": {"this_property": ["r²SCAN+rVV10 finite-difference Γ-point phonons with their ground state (9 atoms, 225 k-points): 58 s on 16 vCPUs (AMD EPYC).", "r²SCAN DFPT permittivity and Born charges with their ground state (9 atoms, 225 k-points, 1,152-point k-mesh for the density and further k-points of its own for the field's response): 77 s on 16 vCPUs (AMD EPYC).", "Together these used 36 vCPU-minutes."]}}